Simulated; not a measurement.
{"formula": "NaAm3TaO6", "space_group": "R-3c", "property": "relaxed structure and formation energy", "method": {"name": "r²SCAN", "program": "dft", "known_error": "On compounds of Pa to Cm in our tests, with or without rVV10, it missed over 50 measured formation enthalpies by 0.07 to 0.08 eV per atom and 147 volumes by 2.2% on average."}, "notes": ["DFT took every step of the relaxation. No distortion of lower symmetry was looked for, except any that an order of spins or orbitals brings, so the crystal may be unstable against one.", "The values with spin–orbit coupling rest on a further run, with no atom moved and the spins started along c. All the others leave it out. With Pa to Cm we haven't tested the coupling's effect on the formation energy against measurement, and it can differ much between functionals and between programs.", "The hull is built from a list of measured and predicted phases of these elements, in the same method. Most of those were relaxed by a learned potential and then loosely by DFT, which in a few left the potential's cell as it was.", "In our tests the cohesive energies of 22 transition metals missed by 0.4 eV per atom on average, and a compound carries its elements' errors in proportion.", "In our tests the cohesive energies of Th to Cm missed by up to 1 eV per atom.", "The density takes Am's mass number as 243.", "The formation energy is relative to bcc Na, distorted double hcp Am (antiferromagnetic in r²SCAN, unlike the real metal), bcc Ta and O₂ molecules.", "Our list of phases has no other structure of this formula, so none was compared.", "Nearly all the compounds of Am from which the hull is built are copies of like elements' compounds, so a missing competing phase is likelier than usual.", "A partly filled 5f shell has several states in r²SCAN, and a calculation can end in one that is up to 0.1 eV per atom above the lowest, with another gap and another ranking of the magnetic orders. In our tests against measurement, r²SCAN bound trivalent americium too weakly, by about 0.8 eV for each Am atom, and tetravalent by 0.4. So it can make americium divalent where it really isn't.", "The moments on americium are the spins alone, without the orbital moment. In trivalent americium, the usual kind, the orbital moment cancels the spin, so americium may really have no moment.", "Americium has no stable isotope, so this crystal is radioactive.", "Its two gaps alone don't show whether spin–orbit coupling has inverted the bands.", "With spin–orbit coupling a gap in r²SCAN is usually too narrow, unless the bands are inverted, so it needn't be nearer the real one than the gap without.", "r²SCAN can choose the wrong magnetic order, or give one to a crystal that really has none."], "caution": "Some of these results are doubtful; see the notes after them.", "values": {"formation_energy_eV_per_atom": -2.874, "energy_above_hull_meV_per_atom": 12, "cohesive_energy_eV_per_atom": 5.87, "band_gap_eV": 0.52, "gap_is_direct": false, "least_direct_gap_eV": 0.63, "density_g_per_cm3": 11.0, "volume_Å3_per_atom": 14.13, "magnetic_order": "antiferromagnetic", "kind_of_order_is_decided_in_this_method": true, "net_moment_μB_per_formula_unit": 0.0, "formation_energy_with_spin_orbit_eV_per_atom": -2.846, "band_gap_with_spin_orbit_eV": 0.27, "dimensions_of_bonding": 3, "is_polar": false, "nearest_neighbours_Å": {"Ta–O": 2.02, "Na–O": 2.38, "Am–O": 2.46}, "neighbours": {"Na": "6 O at 2.38 Å [distorted NaO₆ trigonal prism]", "Am": "8 O at 2.46 to 2.83 Å", "Ta": "6 O at 2.02 Å [TaO₆ octahedron]", "O": "1 Ta at 2.02 Å, 1 Na at 2.38 Å and 4 Am at 2.46 to 2.83 Å"}, "shortest_distances_of_other_pairs_Å": {"Na–Ta": 2.89, "Am–Ta": 3.28, "Na–Am": 3.38, "Am–Am": 3.68}, "lowest_mixture_of_other_formulas": [{"formula": "Am3TaO6", "space_group": "P2_1/c", "share_of_atoms": 0.505, "formation_energy_eV_per_atom": -3.147, "structure_is_by_analogy": true}, {"formula": "AmO", "space_group": "P6_3mc", "share_of_atoms": 0.242, "formation_energy_eV_per_atom": -2.827, "structure_is_by_analogy": true}, {"formula": "Na3TaO4", "space_group": "C2/m", "share_of_atoms": 0.242, "formation_energy_eV_per_atom": -2.521, "structure_is_by_analogy": true}, {"formula": "Ta", "space_group": "P-42_1m", "share_of_atoms": 0.01, "formation_energy_eV_per_atom": -0.01, "lies_below_the_elements_reference": true, "structure_is_from": "the Materials Project"}], "energy_above_that_mixture_meV_per_atom": 12}, "structure": {"cell": {"a": 9.647, "c": 11.571}, "sites": [["Na", "6a", 0, 0, 0.25], ["Am", "18e", 0.3505, 0, 0.25], ["Ta", "6b", 0, 0, 0], ["O", "36f", 0.0214, 0.1799, 0.3984]], "relaxed_in": "r²SCAN", "before_relaxation": {"source": "a guess, made by putting other elements into another crystal's structure, with its cell estimated from like compounds, by learned potentials and a fit to DFT's volumes", "space_group": "R-3c", "cell": {"a": 9.644, "c": 11.483}, "sites": [["Na", "6a", 0, 0, 0.25], ["Am", "18e", 0.352, 0, 0.25], ["Ta", "6b", 0, 0, 0], ["O", "36f", 0.0255, 0.1822, 0.3991]]}}, "notes_on_the_results": {"notes": ["Through its 6 O, Na shares faces with 2 Ta, edges with 9 Am, and corners with 6 Am. Through its 8 O, Am shares faces with 4 Am and 2 Ta, edges with 3 Na and 4 Am, and corners with 2 Na, 4 Am and 2 Ta. Through its 6 O, Ta shares faces with 2 Na and 6 Am, and corners with 6 Am.", "The relaxed crystal is itself among the listed phases, one built by analogy with a form of NaSr₃TaO₆.", "In its magnetic order, a distortion strains the crystal by up to 0.2% and shifts atoms by up to 0.01 Å, which is averaged out in the structure that is given.", "The band gap is indirect, from the zone-boundary point k = (0.5, 0, 0.5) to the zone-boundary point k = (0.5, 0.5, 0). The least direct gap lies at the zone-boundary point k = (0.5, 0.5, 0). r²SCAN puts the filled 5f levels of americium too high and the empty ones too low, so the real gap may be much wider than r²SCAN's, as it was by 1.5 to 2 eV in our tests of three dioxides. Here k is in the reciprocal axes of the conventional cell."]}, "run_times": {"relaxation_and_ground_state": ["r²SCAN single point, 4 runs (22 atoms, spin-polarised): from 62 s (80 k-points, light settings) to 5.0 min (54 k-points, light settings) on 4 vCPUs (Intel Xeon), summing to 8.3 min.", "r²SCAN single point, 16 runs (spin-polarised): from 22 s (44 atoms, 3×3×3 k-mesh, light settings) to 2.6 min (44 atoms, 64 k-points, light settings) on 16 vCPUs (Intel Xeon), summing to 15 min.", "r²SCAN relaxation, 3 runs (22 atoms, 54 k-points, spin-polarised): from 2.2 min (6 steps) to 5.0 min (7 steps) on 16 vCPUs (Intel Xeon), summing to 10 min.", "r²SCAN single point with band energies, 4 runs (22 atoms, spin-polarised): from 67 s (36 k-points, bands at 10 k-points) to 5.7 min (128 k-points, bands at 129 k-points) on 16 vCPUs (Intel Xeon), summing to 12 min.", "r²SCAN+SOC single point with band energies, 2 runs (22 atoms, 36 k-points): 9.6 min (bands at 10 k-points) and 63 min (with a search for the band edges over many further k-points) on 16 vCPUs (Intel Xeon).", "Together these used 30 vCPU-hours."]}}